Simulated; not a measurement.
{"formula": "Sr2Ni5Cu12", "space_group": "R-3m", "property": "orbital make-up of the electronic states", "method": {"name": "r²SCAN, with Löwdin's projections of the states", "program": "our DFT code", "known_error": "In our tests on 61 crystals, our DFT code and VASP agreed within 0.05 eV on a centre and 1 point on a share nine times in ten, but another choice of orbitals often changes a share by 10 to 60% of itself, and typically moves a centre by 0.1 eV, or by 0.3 for an early metal's d and 0.7 for a metal's p."}, "notes": ["Our DFT code projects the states on free atoms' orbitals, made orthogonal by Löwdin's method, and our own script averages over energy, so counts and shares are approximate.", "A shell's centre is the mean energy of the middle 80% of its filled states, over all its element's atoms, and its marks are the means around their 10% and 90% points. Its count includes its share of the bonds, so a formally empty shell has one too.", "Energies are from the Fermi level, and states are counted down to −12 eV. A shell may have gaps between its marks, so its centre is a mean and needn't be a level. Weight in a distant band can pull a mark far out, and the centre too.", "Densities of states are of both spins, and are converged to about 5%, except beside narrow peaks and in dips. Those at the Fermi level are averaged over about 0.1 eV, so beside a steep edge they take in its tail.", "The rest of the states lies in shells that aren't named, such as most elements' outer s, or in no orbital, as between the atoms. Most metals' empty p shells aren't projected on, so their neighbours' counts and shares take in part of that weight.", "The empty d shell of Sr is projected on for the shares, and not for the counts.", "The d shell of Sr is wide enough to take in part of the neighbours' states, so its weight at the Fermi level can be too high."], "caution": "The crystal's structure or ground state is in some doubt; see the notes after the results.", "structure": {"cell": {"a": 8.512, "c": 12.374}, "sites": [["Sr", "6c", 0, 0, 0.3408], ["Ni", "6c", 0, 0, 0.095], ["Ni", "9d", 0.5, 0, 0.5], ["Cu", "18f", 0.2851, 0, 0], ["Cu", "18h", 0.161, 0.839, 0.1766]], "relaxed_in": "r²SCAN", "starting_structure": "a calculated one from the Alexandria database"}, "values": {"filled_shells": {"Ni 3d": {"electrons_per_atom": 9.0, "centre_eV": -1.61, "lower_mark_eV": -3.7, "upper_mark_eV": -0.5}, "Cu 3d": {"electrons_per_atom": 9.8, "centre_eV": -2.99, "lower_mark_eV": -4.2, "upper_mark_eV": -1.7}}, "states_at_the_fermi_level_per_eV_per_atom": 0.44, "mean_states_per_eV_per_atom_in_ranges_from_the_fermi_level": {"−1.5 to 0 eV": 1.32, "−0.3 to 0 eV": 0.51, "0 to 0.3 eV": 0.43, "0 to 1.5 eV": 0.4}, "shares_at_the_fermi_level_percent": {"Ni 3d": 45, "Cu 3d": 15, "Sr 4d": 7, "the rest": 33}, "states_at_the_fermi_level_per_eV_per_atom_of_its_element": {"Sr 4d": 0.32, "Ni 3d": 0.76, "Cu 3d": 0.1}}, "ground_state": {"method": "r²SCAN", "program": "our DFT code", "energy_above_hull_meV_per_atom": 28, "magnetic_order": "ferromagnetic"}, "notes_on_the_results": {"notes": ["Within 1.5 eV of the Fermi level the density of states, per eV and atom and averaged over about 0.1 eV, is highest (2.00) at −1.10 eV. Within 1.5 eV of the Fermi level it is lowest (0.26) at +0.70 eV.", "The remaining notes are on the crystal's structure and ground state.", "DFT often gives a metal weak moments that the real one lacks, so this one's may not be real."]}, "run_times": {"this_property": ["Our DFT code, r²SCAN single point with density of states, 2 runs (19 atoms, 6×6×6 k-mesh, 11×11×11 k-mesh for the density of states, spin-polarised): 2.8 to 4.3 min each on 16 vCPUs (Intel Xeon).", "Of these, the runs added for the analysis of the shells (methods run: r²SCAN) used 69 vCPU-minutes.", "Of these, the runs added for the analysis of the Fermi level (methods run: r²SCAN) used 45 vCPU-minutes.", "A calculation may also rest on runs that weren't added for it."]}}